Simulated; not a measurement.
{"material": "amorphous Ge₃₇Si₁₈Se₄₅", "family": "infrared chalcogenide glasses", "design": {"base": "Se", "second": "Ge", "second_percent": 37, "third": "Si", "third_percent": 18, "fourth": null, "fourth_percent": 0}, "nominal_atomic_percent": {"Ge": 37.0, "Se": 45.0, "Si": 18.0}, "method": "One cell of this glass, which learned potentials quenched from the melt and DFT then relaxed. One cell's values scatter about the glass's. The melts were cooled under a load, which was chosen to bring six trial glasses near their measured densities. So fast a quench leaves more disorder than a real glass has, and the composition may really crystallise or unmix. VASP then calculated the cells in r²SCAN+rVV10 at one k-point, without spin. A cell counts as relaxed if no force is over 0.15 eV/Å. A learned potential proposes how the ions follow a strain or a field, and directions in which it slides are pinned. That can leave one cell's modulus a fifth too high. The moduli are Voigt's averages, an upper bound. Neighbours are counted within 0.4 Å of the sum of their covalent radii but not across four-membered rings, and their means are over the atoms. The mean bond length averages each kind of bond's median. The formation energy is from the elements' crystals and molecules, whose runs had their own cutoff and k-meshes, with no correction. The electrons' responses are plain r²SCAN's. The spectrum is of independent electrons on a finer mesh, with the empty bands raised by HSE06's shift. Tauc's line is fitted where α is 100,000 to 400,000 per cm. The index is at 1550 nm, from that spectrum alone. The index leaves out the defects' absorption, below the Tauc gap or under 0.25 eV in r²SCAN. A nearly gapless cell's index can be a fifth from the others'.", "check_against_measurements": {"summary": "Against measurements on chalcogenide films and glasses, this method's mean error, and its root-mean-square error in a change, were: density 3% low and 4% (32 cases, and 1 with no value); Young's modulus 14% low and 20% (32 cases); index 7% high and 11% (18 cases); dielectric constant κ 4% high and 24% (8 cases, and 2 with no value); Tauc gap 22% low and 29% (27 cases). Over amorphous materials of all sorts, they were 1% high and 2% for 50 bond lengths, and 1% high and 13% for 53 coordination numbers. Between like materials the Tauc gap did no better than predicting no change. There were too few cases to judge dielectric constant κ. No formation energy or thermal conductivity was compared.", "properties": {"density": {"bar": "met", "least_change_taken_as_resolved": "10%"}, "Young's modulus": {"bar": "missed, with an error in a change of 20%, against a bar of 13% and 44% for predicting no change", "least_change_taken_as_resolved": "22%"}, "refractive index": {"bar": "missed, with an error in a change of 11%, against a bar of 3.5% and 22% for predicting no change", "least_change_taken_as_resolved": "13%"}, "mean bond length": {"bar": "missed, with an error in a change of 2.7% among films, against a bar of 2% and 22% for predicting no change", "least_change_taken_as_resolved": "4%"}, "mean coordination number": {"bar": "missed, with an error in a change of 13% (15% among films), against a bar of 10% and 69% for predicting no change", "least_change_taken_as_resolved": "17%"}}, "failed": {"Tauc gap, between like materials": "an error in a change of 29%, against a bar of 9% and 24% for predicting no change"}}, "atoms_in_the_cell": {"Ge": 37, "Se": 45, "Si": 18}, "density_g_per_cm3": 4.275, "youngs_modulus_gpa": 40.951, "mean_coordination": 3.1, "mean_bond_length_angstrom": 2.405, "formation_energy_ev_per_atom": -0.156, "static_dielectric_constant": 12.546, "refractive_index": 3.256, "tauc_gap_ev": 1.091, "bulk_modulus_gpa": 25.223, "shear_modulus_gpa": 16.655, "electronic_dielectric_constant": 9.272, "hse06_gap_between_levels_at_gamma_ev": 1.012, "failures": [], "structure_from_the_learned_potential": {"cubic_cell_side_angstrom": 13.867, "positions_angstrom": {"Ge": [[8.684, 5.69, 3.332], [10.206, 1.94, 2.562], [5.963, 4.101, 8.631], [6.917, 7.16, 2.38], [8.97, 2.963, 12.694], [6.721, 0.342, 8.263], [5.827, 8.491, 4.288], [8.956, 1.536, 8.79], [3.365, 2.97, 5.978], [12.268, 8.722, 11.278], [4.489, 6.008, 8.145], [9.464, 4.792, 7.1], [2.022, 1.199, 4.752], [2.258, 1.564, 2.235], [6.147, 8.15, 10.781], [7.274, 3.154, 5.315], [2.732, 9.609, 10.743], [11.588, 6.097, 7.054], [12.317, 2.61, 3.616], [9.042, 4.914, 11.174], [2.853, 12.844, 5.463], [10.793, 1.992, 0.134], [7.256, 3.42, 0.638], [7.556, 6.586, 12.159], [3.398, 3.456, 0.867], [13.696, 1.832, 1.728], [10.569, 13.865, 12.526], [13.405, 1.168, 5.255], [12.62, 4.423, 5.377], [0.746, 5.906, 5.108], [10.998, 9.558, 13.229], [8.185, 3.286, 2.95], [3.822, 7.407, 10.189], [4.375, 7.346, 6.019], [9.087, 7.955, 13.55], [5.568, 2.24, 6.967], [8.334, 3.948, 9.077]], "Se": [[5.759, 0.042, 3.614], [9.495, 2.522, 6.132], [7.749, 9.642, 5.144], [0.117, 11.989, 11.741], [3.49, 9.927, 13.017], [1.051, 6.259, 7.46], [5.42, 3.43, 10.901], [13.624, 5.788, 1.786], [3.09, 7.089, 2.276], [13.581, 2.834, 6.924], [11.207, 10.477, 3.104], [3.511, 9.391, 6.923], [13.141, 13.26, 1.614], [11.698, 13.486, 6.016], [2.251, 2.548, 12.709], [2.015, 3.135, 9.365], [10.104, 5.921, 0.682], [5.342, 1.868, 0.282], [0.485, 9.444, 1.064], [12.754, 6.556, 12.096], [2.811, 6.041, 11.86], [8.012, 12.957, 6.559], [10.638, 6.875, 4.099], [0.23, 9.693, 8.294], [7.536, 5.603, 5.613], [12.933, 2.837, 13.548], [6.221, 5.672, 0.22], [7.874, 9.057, 1.382], [4.563, 12.957, 11.049], [6.952, 8.534, 8.53], [2.799, 13.24, 1.279], [4.263, 4.212, 4.083], [12.876, 0.925, 9.53], [0.186, 8.174, 4.523], [9.445, 13.575, 3.0], [11.08, 11.802, 9.258], [0.912, 11.487, 5.251], [6.996, 10.252, 11.619], [2.695, 12.809, 8.111], [10.588, 8.072, 9.706], [6.315, 12.181, 0.47], [8.489, 0.826, 11.591], [9.961, 11.79, 13.752], [4.417, 10.185, 3.236], [11.925, 4.545, 9.038]], "Si": [[5.212, 11.328, 12.526], [2.591, 4.587, 7.697], [6.547, 11.304, 6.186], [0.638, 11.77, 7.494], [3.198, 3.881, 11.168], [0.896, 7.679, 2.428], [4.019, 11.337, 9.514], [4.931, 11.935, 4.594], [3.035, 6.108, 4.368], [12.143, 13.069, 10.831], [11.071, 12.424, 1.943], [0.332, 10.015, 10.566], [12.104, 9.165, 1.454], [4.982, 13.71, 1.479], [11.119, 5.989, 10.567], [5.437, 10.186, 7.945], [11.652, 6.918, 2.051], [12.587, 13.073, 8.035]]}}, "structure_relaxed_by_dft": {"cubic_cell_side_angstrom": 13.787, "positions_angstrom": {"Ge": [[8.482, 5.835, 3.306], [10.116, 1.992, 2.538], [5.982, 4.097, 8.53], [6.459, 6.999, 2.374], [8.886, 2.927, 12.572], [6.576, 0.361, 8.322], [6.048, 8.51, 4.339], [8.931, 1.489, 8.656], [3.36, 3.041, 5.889], [12.149, 8.75, 11.276], [4.476, 5.994, 8.064], [9.487, 4.751, 7.017], [2.05, 1.192, 4.751], [2.235, 1.563, 2.236], [6.1, 8.071, 10.693], [7.222, 3.101, 5.219], [2.711, 9.529, 10.682], [11.59, 6.105, 7.027], [12.22, 2.594, 3.616], [9.058, 4.869, 11.065], [2.935, 12.79, 5.586], [10.705, 1.989, 0.129], [7.199, 3.437, 0.55], [7.497, 6.472, 12.0], [3.365, 3.408, 0.789], [13.589, 1.789, 1.72], [10.465, 13.756, 12.512], [13.338, 1.11, 5.216], [12.625, 4.445, 5.333], [0.861, 5.886, 4.991], [10.771, 9.468, 13.202], [8.146, 3.419, 2.869], [3.781, 7.335, 10.085], [4.494, 7.408, 5.967], [8.856, 7.873, 13.511], [5.533, 2.213, 6.893], [8.336, 3.904, 8.982]], "Se": [[5.714, 0.13, 3.645], [9.439, 2.44, 6.106], [7.906, 9.74, 5.21], [0.228, 12.013, 11.666], [3.506, 9.717, 12.984], [1.012, 6.258, 7.361], [5.401, 3.142, 10.691], [13.528, 5.719, 1.723], [3.089, 7.079, 2.113], [13.486, 2.789, 6.879], [11.177, 10.394, 3.143], [3.476, 9.353, 6.985], [13.068, 13.143, 1.565], [11.585, 13.374, 5.991], [2.267, 2.418, 12.567], [1.967, 3.089, 9.217], [9.991, 5.866, 0.654], [5.353, 1.81, 0.236], [0.406, 9.376, 0.916], [12.726, 6.568, 12.033], [2.814, 5.887, 11.72], [8.029, 12.976, 6.661], [10.583, 6.801, 4.089], [0.185, 9.669, 8.276], [7.52, 5.549, 5.645], [12.89, 2.714, 13.404], [6.01, 5.422, 13.597], [7.632, 8.911, 1.415], [4.468, 12.863, 11.127], [6.943, 8.503, 8.471], [2.79, 13.177, 1.277], [4.321, 4.251, 3.976], [12.737, 0.967, 9.529], [0.244, 8.167, 4.426], [9.416, 13.529, 3.048], [10.981, 11.729, 9.318], [0.94, 11.494, 5.274], [6.936, 10.21, 11.474], [2.628, 12.834, 8.183], [10.516, 8.044, 9.669], [6.261, 12.021, 0.582], [8.382, 0.757, 11.544], [9.808, 11.696, 13.766], [4.444, 10.157, 3.389], [11.961, 4.527, 9.003]], "Si": [[5.177, 11.196, 12.535], [2.576, 4.601, 7.617], [6.623, 11.308, 6.25], [0.59, 11.757, 7.504], [3.23, 3.74, 11.005], [0.891, 7.637, 2.322], [3.995, 11.304, 9.513], [5.004, 11.915, 4.668], [3.155, 6.195, 4.268], [12.086, 13.016, 10.85], [11.004, 12.337, 1.975], [0.318, 10.011, 10.55], [11.976, 9.086, 1.444], [4.978, 13.64, 1.501], [11.124, 5.965, 10.5], [5.419, 10.176, 7.934], [11.543, 6.836, 2.031], [12.436, 13.017, 8.038]]}}, "run_times": ["melt and quench on a learned NEP in LAMMPS, and an anneal on PET-MAD-S 1.6, 6 runs (100 atoms): 889 to 1,279 s each on 4 vCPUs (AMD EPYC, Intel Xeon).", "r²SCAN+rVV10 relaxation in VASP, 6 runs (100 atoms): 501 to 879 s each on 16 vCPUs (AMD EPYC, Intel Xeon).", "r²SCAN response to a field in VASP, 4 runs (100 atoms): 1,395 to 2,387 s each on 16 vCPUs (AMD EPYC, Intel Xeon).", "r²SCAN+rVV10 force constants in VASP, 4 runs (100 atoms): 427 to 609 s each on 16 vCPUs (AMD EPYC, Intel Xeon).", "r²SCAN+rVV10 elastic constants in VASP, 6 runs (100 atoms): 692 to 967 s each on 16 vCPUs (AMD EPYC, Intel Xeon).", "HSE06 levels in VASP, 4 runs (100 atoms): 107 to 174 s each on 16 vCPUs (AMD EPYC, Intel Xeon).", "r²SCAN optical spectrum in VASP, 4 runs (100 atoms): 391 to 599 s each on 16 vCPUs (AMD EPYC, Intel Xeon)."]}